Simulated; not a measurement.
{"formula": "Tl2CeBr2Cl4", "space_group": "C2/m", "property": "Bader charges", "method": {"name": "r²SCAN+rVV10, with Bader's analysis of the density", "program": "our DFT code", "known_error": "In our tests on over 100 crystals, our DFT code's and VASP's mean charges of an element differed by 0.01 e in the median, and by about 0.3 e at most, in perchlorates, where our DFT code's match a calculation with all the electrons."}, "notes": ["A Bader charge is not an oxidation state: in a salt it's usually smaller, and in an alloy it also counts how the atoms share the space.", "Our own script averages the atoms' charges, and gives any maximum of the density on a bond between two like atoms of a non-metal or metalloid to those atoms.", "The values leave out spin–orbit coupling.", "The remaining notes are on the crystal's structure and ground state.", "Without spin–orbit coupling, the gap in r²SCAN+rVV10 of a halide of Tl or Pb is typically about 10% too narrow."], "caution": "The crystal's structure or ground state is in some doubt; see the notes after the results.", "values": {"mean_charges_e": {"Tl": 0.77, "Ce": 2.13, "Br": -0.57, "Cl": -0.63}, "mean_basin_volumes_Å3": {"Tl": 32.2, "Ce": 17.6, "Br": 36.2, "Cl": 31.1}}, "structure": {"cell": {"a": 13.05, "b": 7.14, "c": 7.408, "beta": 126.08}, "sites": [["Tl", "4i", 0.2393, 0, 0.7687], ["Ce", "2a", 0, 0, 0], ["Br", "4i", 0.2582, 0, 0.3397], ["Cl", "8j", 0.0411, 0.2532, 0.7941]], "relaxed_in": "r²SCAN+rVV10", "starting_structure": "a calculated one from the Alexandria database"}, "ground_state": {"method": "r²SCAN+rVV10", "program": "our DFT code", "energy_above_hull_meV_per_atom": 44, "magnetic_order": "none"}, "notes_on_the_results": {"notes": ["The remaining notes are on the crystal's structure and ground state.", "The crystal's relaxation moved far from the starting structure."]}, "run_times": {"this_property": ["Our DFT code, r²SCAN+rVV10 single point with Bader charges (9 atoms, 144 k-points): 2.3 min on 4 vCPUs (AMD EPYC)."]}}